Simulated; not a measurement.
{"formula": "Sr2FeSbO6", "space_group": "P2_1/c", "property": "lattice thermal conductivity", "of": {"temperature_K": 300}, "method": {"name": "the phonons' Boltzmann equation with three-phonon, four-phonon and isotope scattering but none by spins, and wave-like tunnelling between branches, on forces from r²SCAN+U", "program": "The DFT code, phono3py 4.13 and FourPhonon 1.3, with our own scripts for the force constants", "known_error": "In our test of r²SCAN near 300 K on 44 crystals that are bonded in three dimensions, it lay typically 13% above single crystals' measured values and 50% above polycrystals', and one in ten was off by a factor of 2. None of those was a metal or a magnet, or held hydrogen."}, "notes": ["The crystal is taken as perfectly ordered, and any mixing of its elements on one kind of site, as in a solid solution, would usually lower the conductivity, and greatly if their masses differ widely.", "The conductivity is a mean over directions, for the perfect lattice as it is at 0 K, whether or not that survives to this temperature.", "The force constants were fitted to the forces in 36 randomly displaced supercells, with Born charges found by perturbation theory with PBEsol+U, on the crystal as relaxed in that, with a U of 3.5 eV on Fe.", "The strongest bonds set the cubic forces' share, which says little of a loosely held atom.", "The carriers' medians are weighted by the heat that each mode carries, and that of the free path needn't be the product of the other two. These medians follow whichever modes still carry the heat, so more scattering can raise them.", "Branches are counted from the lowest at each wavevector.", "The phonons' mesh has 315 wavevectors, and a listed mode's share of the heat is that of all its equivalent wavevectors together. The modes nearest Γ also stand for the longer waves that the mesh misses, so their shares, and those of the lowest frequencies, depend on the mesh. The four-phonon rates are sampled at random, so the lifetime and share of a mode that is scattered mostly that way can be far off.", "Tunnelling between branches is in the conductivity, and is left out of the shares of the heat and of the medians.", "An element's sites are numbered in the order in which the structure lists them.", "The heat capacity and the diffusivity too are the vibrations' alone.", "Wavevectors q are in the reciprocal axes of the conventional cell.", "The values leave out spin–orbit coupling.", "The remaining notes are on the crystal's structure and ground state.", "In our tests on oxides, the gap in r²SCAN with a U missed measured ones by 0.5 eV on average, and was about as often too wide as too narrow.", "r²SCAN+U can choose the wrong magnetic order, or give one to a crystal that really has none."], "structure": {"cell": {"a": 5.629, "b": 5.601, "c": 9.712, "beta": 125.43}, "sites": [["Sr", "4e", 0.2474, 0.0091, 0.7498], ["Fe", "2a", 0, 0, 0], ["Sb", "2d", 0.5, 0, 0.5], ["O", "4e", 0.2129, 0.2341, 0.4742], ["O", "4e", 0.2407, 0.738, 0.4742], ["O", "4e", 0.3019, 0.0032, 0.2523]], "relaxed_in": "r²SCAN+U (U = 2.5 eV on Fe)", "starting_structure": "a calculated one from the Alexandria database"}, "values": {"conductivity_W_per_m_K": 2.9, "conductivity_by_axis_W_per_m_K": {"a": 2.9, "b": 3.2, "c": 2.8}, "principal_conductivities_W_per_m_K": [2.5, 3.0, 3.2], "isotopically_pure_conductivity_W_per_m_K": 2.9, "conductivity_in_100_nm_grains_W_per_m_K": 2.6, "conductivity_by_axis_within_one_100_nm_grain_W_per_m_K": {"a": 2.6, "b": 2.8, "c": 2.5}, "frequency_below_which_heat_is_carried_in_100_nm_grains_cm-1": {"50%": 94, "90%": 347}, "percent_of_heat_by_the_lowest_three_branches_in_100_nm_grains": 45, "lattice_thermal_diffusivity_mm2_per_s": 1.1, "isochoric_heat_capacity_MJ_per_m3_K": 2.68, "heat_carriers": {"median_free_path_nm": 5.5, "median_speed_km_per_s": 2.7, "median_lifetime_ps": 2.7, "percent_of_heat_capacity_that_carries_half_the_heat": 2.4}, "frequency_below_which_heat_is_carried_cm-1": {"50%": 84, "90%": 327}, "percent_of_heat_by_frequency_cm-1": {"0 to 50": 25, "50 to 100": 33, "100 to 150": 8, "150 to 200": 14, "200 to 250": 5, "250 to 300": 4, "300 to 350": 3, "350 to 400": 3, "400 to 450": 1, "over 450": 4}, "percent_of_heat_by_branch": {"1": 15, "2": 28, "3": 8, "4": 6, "5": 2, "6": 2, "7 to 60": 40}, "modes_that_carry_the_most_heat": [{"branch": 2, "at": "q = (0, 0, 1/5)", "equivalent_wavevectors": 2, "frequency_cm-1": 33, "speed_km_per_s": 3.8, "lifetime_ps": 34, "percent_of_heat": 4.5}, {"branch": 3, "at": "q = (0, 1/9, 0)", "equivalent_wavevectors": 2, "frequency_cm-1": 45, "speed_km_per_s": 6.6, "lifetime_ps": 11, "percent_of_heat": 3.1}, {"branch": 2, "at": "q = (1/7, 1/9, −3/35)", "equivalent_wavevectors": 4, "frequency_cm-1": 43, "speed_km_per_s": 3.8, "lifetime_ps": 13, "percent_of_heat": 2.8}, {"branch": 2, "at": "q = (1/7, 1/9, −2/7)", "equivalent_wavevectors": 4, "frequency_cm-1": 47, "speed_km_per_s": 3.7, "lifetime_ps": 10, "percent_of_heat": 2.1}, {"branch": 2, "at": "q = (1/7, 0, −3/35)", "equivalent_wavevectors": 2, "frequency_cm-1": 32, "speed_km_per_s": 3.9, "lifetime_ps": 14, "percent_of_heat": 2.1}, {"branch": 4, "at": "q = (1/7, 0, −2/7)", "equivalent_wavevectors": 2, "frequency_cm-1": 73, "speed_km_per_s": 6.1, "lifetime_ps": 5.4, "percent_of_heat": 1.8}, {"branch": 1, "at": "q = (1/7, 1/9, −3/35)", "equivalent_wavevectors": 4, "frequency_cm-1": 39, "speed_km_per_s": 3.8, "lifetime_ps": 7.2, "percent_of_heat": 1.5}, {"branch": 1, "at": "q = (0, 1/9, 1/5)", "equivalent_wavevectors": 4, "frequency_cm-1": 37, "speed_km_per_s": 3.8, "lifetime_ps": 7.0, "percent_of_heat": 1.4}], "heat_capacity_weighted_anharmonic_linewidth_percent_of_frequency": 3.1, "cubic_forces_at_classical_thermal_displacements_percent_of_harmonic": 15, "four_phonon_percent_of_heat_carrying_phonons_scattering": 16, "tunnelling_percent_of_conductivity": 20}, "ground_state": {"method": "r²SCAN+U", "program": "dft", "energy_above_hull_meV_per_atom": 0, "magnetic_order": "antiferromagnetic"}, "notes_on_the_results": {"notes": ["The direction of the lowest principal value lies 13° from the normal to a and b.", "The forces are those of the antiferromagnetic state that was calculated, at 0 K. Its spins then have less symmetry than the crystal, so the fit averages the force constants over their domains, and misses the harmonic forces by 0.5%. Heat that the spins carry is left out, and so is their scattering of phonons. That scattering would lower the lattice's part, above all where the spins are disordered. In our test at 300 K, MnF₂, MnO and MnTe, and NiO and Fe₂O₃ with a U, came out at 0.7 to 1.4 times their measured conductivities, but Cr₂O₃ at 3.4 times.", "The conductivity would be 18% higher without four-phonon scattering, and 1% lower in the relaxation-time approximation.", "Our own correction for the longest sound waves, which phono3py's mesh samples poorly, gives 9% of the conductivity.", "The grains' walls are taken to scatter every phonon. The conductivity in grains includes 0.58 W/(m K) of tunnelling, which was calculated again with the walls' scattering added to the modes' widths. The values by axis within one grain include tunnelling.", "Tunnelling isn't calculated again for the mean values without four-phonon scattering and with one isotope of each element, but is held at 0.58 W/(m K).", "By the fitted force constants, the lowest optical mode at Γ is 47 cm⁻¹, with 60% of its kinetic energy on O (30% on O1 and 29% on O2) and 40% on Sr; and the lowest mode of the waves that double the cell, at q = (0, 0, 1/2), is 47 cm⁻¹, with 51% of its kinetic energy on O (25% on O2 and 25% on O1) and 41% on Sr. A mode can be low because its atoms are heavy, so these shares needn't show which atom is held most loosely.", "A separate calculation of its harmonic spectrum, by frozen waves, found no imaginary mode at its own wavevectors."]}, "run_times": {"this_property": ["Drawing of randomly displaced supercells: 3 s on 4 vCPUs (AMD EPYC).", "r²SCAN+U single point, 40 runs (spin-polarised): from 32 s (200 atoms, 2 k-points) to 3.0 min (200 atoms, 4 k-points) on 16 vCPUs, summing to 62 min.", "PBEsol+U single point, 2 runs (40 atoms, spin-polarised): 17 s (16 k-points) and 82 s (90 k-points) on 16 vCPUs (Intel Xeon).", "PBEsol+U relaxation (40 atoms, 16 k-points, spin-polarised, 7 steps): 29 s on 16 vCPUs (Intel Xeon).", "PBEsol+U single point with band energies, 2 runs (40 atoms, 90 k-points, spin-polarised): 96 s (bands at 30 k-points) and 1.8 min (bands at 89 k-points) on 16 vCPUs (Intel Xeon).", "PBEsol+U DFPT permittivity and Born charges with their ground state (40 atoms, 36 k-points, further k-points of its own for the field's response, spin-polarised): 4.4 min on 16 vCPUs (Intel Xeon).", "phono3py and FourPhonon, phonon Boltzmann transport with three-phonon scattering and randomly sampled four-phonon processes, after a fit of force constants to given forces (20 atoms, 315 three-phonon q-points): 5.4 min on 16 vCPUs (AMD EPYC).", "Together these used 21 vCPU-hours."]}}